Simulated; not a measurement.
{"formula": "Na3U2VSe6", "space_group": "C2/m", "property": "Bader charges", "method": {"name": "r²SCAN, with Bader's analysis of the density", "program": "our DFT code", "known_error": "In our tests on over 100 crystals, our DFT code's and VASP's mean charges of an element differed by 0.01 e in the median, and by about 0.3 e at most, in perchlorates, where our DFT code's match a calculation with all the electrons."}, "notes": ["A Bader charge is not an oxidation state: in a salt it's usually smaller, and in an alloy it also counts how the atoms share the space.", "Our own script averages the atoms' charges, and gives any maximum of the density on a bond between two like atoms of a non-metal or metalloid to those atoms.", "The values leave out spin–orbit coupling.", "The remaining notes are on the crystal's structure and ground state.", "A partly filled 5f shell has several states in r²SCAN, and a calculation can end in one that is up to 0.1 eV per atom above the lowest, with another gap and another ranking of the magnetic orders.", "The ground state's moments on uranium are the spins alone, without the orbital moments that spin–orbit coupling brings. The real moments on uranium, and their order, may be quite different, or they may vanish.", "r²SCAN puts the filled 5f levels of uranium too high and the empty ones too low, so the real gap may be much wider than r²SCAN's.", "r²SCAN can choose the wrong magnetic order, or give one to a crystal that really has none."], "caution": "The crystal's structure or ground state is in some doubt; see the notes after the results.", "structure": {"cell": {"a": 7.135, "b": 12.148, "c": 7.348, "beta": 108.95}, "sites": [["Na", "2a", 0, 0, 0], ["Na", "4g", 0, 0.3324, 0], ["U", "4h", 0, 0.1681, 0.5], ["V", "2d", 0, 0.5, 0.5], ["Se", "4i", 0.2578, 0, 0.7238], ["Se", "8j", 0.2341, 0.3411, 0.7304]], "relaxed_in": "r²SCAN", "starting_structure": "a calculated one from the Alexandria database"}, "values": {"mean_charges_e": {"Na": 0.86, "U": 1.9, "V": 1.27, "Se": -1.28}, "mean_basin_volumes_Å3": {"Na": 9.7, "U": 21.5, "V": 13.1, "Se": 36.0}}, "ground_state": {"method": "r²SCAN", "program": "our DFT code", "energy_above_hull_meV_per_atom": 12, "magnetic_order": "ferromagnetic", "kind_of_order_is_decided_in_this_method": false}, "notes_on_the_results": {"notes": ["The remaining notes are on the crystal's structure and ground state.", "The magnetic order is undecided, since the lowest states are too close to rank with confidence."]}, "run_times": {"this_property": ["Our DFT code, r²SCAN single point with Bader charges (12 atoms, 180 k-points, spin-polarised): 1.8 min on 16 vCPUs (Intel Xeon)."]}}